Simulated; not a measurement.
{"formula": "C14H10O4Sn", "space_group": "P-1", "property": "relaxed structure and formation energy", "method": {"name": "r²SCAN+rVV10", "program": "dft", "known_error": "On molecular and organic crystals with hydrogen in our tests, none with a Hubbard U, it put 14 formation energies 0.1 eV per atom below their measured enthalpies, and made volumes 5% too small, on average. Its competing phases and elements may have used any of our builds. Put on one zero, their energies agreed within 0.13 meV per atom in nine of ten, but about one magnetic run in fifty ended in another state."}, "notes": ["The values with spin–orbit coupling rest on a further run, with no atom moved. All the others leave it out.", "The hull is built from a list of measured and predicted phases of these elements, in the same method. Most of those were relaxed by a learned potential and then loosely by DFT, which in a few left the potential's cell as it was.", "The formation energy leaves out zero-point energy, which matters with so much hydrogen.", "The cohesive energy is relative to free atoms, and not to free molecules.", "An organic compound can lie far above the hull and still keep, since its bonds change only over high barriers.", "The groups are judged by their atoms' distances, and leave out bonds to metals.", "A label such as H1 counts that element's sites, in the structure's order.", "Our list of phases has no other structure of this formula, so none was compared.", "In a crystal of molecules, the gap in r²SCAN+rVV10 was typically 35 to 45% narrower than by G₀W₀ in our tests."], "values": {"formation_energy_eV_per_atom": -0.228, "energy_above_hull_meV_per_atom": 261, "cohesive_energy_eV_per_atom": 5.27, "band_gap_eV": 2.35, "gap_is_direct": false, "least_direct_gap_eV": 2.36, "density_g_per_cm3": 1.96, "volume_Å3_per_atom": 10.54, "magnetic_order": "none", "formation_energy_with_spin_orbit_eV_per_atom": -0.228, "band_gap_with_spin_orbit_eV": 2.35, "least_direct_gap_with_spin_orbit_eV": 2.36, "covalent_groups_of_non_metals_per_formula_unit": {"C7H5O2": 2}, "dimensions_of_bonding": 0, "is_polar": false, "nearest_neighbours_Å": {"H–C": 1.08, "C–O": 1.28, "Sn–O": 2.16}, "neighbours": {"Sn": "4 O (1 at 2.16, 1 at 2.17 and 2 at 2.25 Å) [SnO₄, all to one side, with angles of 72 to 136°]", "H1, H2, H3, H4, H5, H6, H7, H8, H9 and H10": "1 C at 1.08 to 1.09 Å", "C1, C3, C4, C6, C7, C8, C9, C11, C12 and C13": "1 H at 1.08 to 1.09 Å and 2 C at 1.38 to 1.41 Å (C–C–C 127 to 131°)", "C2, C5, C10 and C14": "1 O at 1.28 to 1.30 Å and 2 C at 1.40 to 1.47 Å", "O1, O2, O3 and O4": "1 C at 1.28 to 1.30 Å and 1 Sn at 2.16 to 2.25 Å (C–O–Sn 116 to 120°)"}, "lowest_mixture_of_other_formulas": [{"formula": "C", "share_of_atoms": 0.431}, {"formula": "CH4", "space_group": "I-43m", "share_of_atoms": 0.259, "formation_energy_eV_per_atom": -0.258, "structure_is_from": "the Materials Project"}, {"formula": "H2O", "space_group": "R-3", "share_of_atoms": 0.207, "formation_energy_eV_per_atom": -1.067, "structure_is_from": "the Materials Project"}, {"formula": "SnO2", "space_group": "P4_2/mnm", "share_of_atoms": 0.103, "formation_energy_eV_per_atom": -1.953, "structure_is_from": "the Materials Project"}], "energy_above_that_mixture_meV_per_atom": 261}, "structure": {"cell": {"a": 7.422, "b": 7.412, "c": 11.767, "alpha": 78.84, "beta": 85.41, "gamma": 74.39}, "sites": [["Sn", "2i", 0.0998, 0.0662, 0.2827], ["H", "2i", 0.0603, 0.2973, 0.543], ["H", "2i", 0.0871, 0.5077, 0.1712], ["H", "2i", 0.1314, 0.4783, 0.3661], ["H", "2i", 0.2027, 0.3723, 0.0106], ["H", "2i", 0.2602, 0.117, 0.6882], ["H", "2i", 0.281, 0.6473, 0.6314], ["H", "2i", 0.3513, 0.4974, 0.8424], ["H", "2i", 0.3616, 0.0323, 0.9094], ["H", "2i", 0.4267, 0.7944, 0.8014], ["H", "2i", 0.425, 0.4997, 0.2903], ["C", "2i", 0.1522, 0.5944, 0.1038], ["C", "2i", 0.1517, 0.7698, 0.1317], ["C", "2i", 0.2072, 0.292, 0.5247], ["C", "2i", 0.2201, 0.5143, 0.0064], ["C", "2i", 0.2207, 0.9214, 0.0562], ["C", "2i", 0.2486, 0.3952, 0.419], ["C", "2i", 0.3085, 0.5882, 0.9072], ["C", "2i", 0.313, 0.9073, 0.9475], ["C", "2i", 0.3268, 0.1809, 0.611], ["C", "2i", 0.3482, 0.8011, 0.4735], ["C", "2i", 0.3512, 0.7636, 0.8827], ["C", "2i", 0.4006, 0.6785, 0.5797], ["C", "2i", 0.425, 0.4075, 0.3743], ["C", "2i", 0.4779, 0.8654, 0.3837], ["O", "2i", 0.0839, 0.8052, 0.2323], ["O", "2i", 0.1744, 0.8625, 0.4505], ["O", "2i", 0.1952, 0.0759, 0.0955], ["O", "2i", 0.4013, 0.9747, 0.2913]], "relaxed_in": "r²SCAN+rVV10", "before_relaxation": {"source": "a measured one from the Crystallography Open Database", "space_group": "P-1", "cell": {"a": 7.493, "b": 7.503, "c": 12.026, "alpha": 78.14, "beta": 84.49, "gamma": 74.1}, "sites": [["Sn", "2i", 0.1078, 0.0615, 0.28], ["H", "2i", 0.0838, 0.3037, 0.5419], ["H", "2i", 0.0926, 0.5238, 0.1631], ["H", "2i", 0.1552, 0.4523, 0.3747], ["H", "2i", 0.2039, 0.3953, 0.0137], ["H", "2i", 0.2642, 0.1256, 0.676], ["H", "2i", 0.2981, 0.6537, 0.6261], ["H", "2i", 0.3439, 0.5087, 0.8583], ["H", "2i", 0.355, 0.0139, 0.9122], ["H", "2i", 0.4072, 0.791, 0.8123], ["H", "2i", 0.4303, 0.4796, 0.3048], ["C", "2i", 0.151, 0.599, 0.1062], ["C", "2i", 0.1536, 0.7694, 0.1331], ["C", "2i", 0.2127, 0.292, 0.5258], ["C", "2i", 0.22, 0.5176, 0.0102], ["C", "2i", 0.223, 0.9216, 0.0589], ["C", "2i", 0.2564, 0.387, 0.422], ["C", "2i", 0.307, 0.5878, 0.9133], ["C", "2i", 0.312, 0.907, 0.9482], ["C", "2i", 0.3278, 0.18, 0.6115], ["C", "2i", 0.3461, 0.8031, 0.4714], ["C", "2i", 0.347, 0.765, 0.8849], ["C", "2i", 0.399, 0.6817, 0.578], ["C", "2i", 0.43, 0.4009, 0.3775], ["C", "2i", 0.477, 0.866, 0.3799], ["O", "2i", 0.0875, 0.8081, 0.2328], ["O", "2i", 0.1732, 0.8628, 0.4481], ["O", "2i", 0.2057, 0.0696, 0.0974], ["O", "2i", 0.4035, 0.9712, 0.2899]]}}, "measured": ["Measured at 120 K: a = 7.493 Å, b = 7.503 Å, c = 12.026 Å, α = 78.14°, β = 84.49° and γ = 74.10° (Inorganic Chemistry, 2001; COD 4320053). The relaxed volume is 3.8% smaller. In the measured cell, the relaxed fractional coordinates put every atom but H within 0.09 Å of its measured place, and every H within 0.24 Å. A measured place of H is often rough, above all where it was found with X-rays, which hardly see H and put it too near the atom that it is bonded to."], "notes_on_the_results": {"notes": ["DFT reaches this structure both by itself and after a learned potential has taken the relaxation's first steps. No distortion of lower symmetry was looked for, except any that an order of spins or orbitals brings, so the crystal may be unstable against one.", "The strongest bonds, judged by their lengths, form separate SnH₁₀C₁₄O₄ groups, and the shortest contact between those is H–H at 2.19 Å. Between atoms other than H it is O–O at 3.13 Å.", "The formation energy is relative to grey Sn, H₂ molecules, graphite and O₂ molecules.", "No moments survive from a start with parallel spins.", "The band gap is indirect, from a point near k = (0.45, 0.24, 0.48) to the zone-boundary point k = (0.5, 0, 0.5). At their nearest, the two edges' k-points lie 0.24 Å⁻¹ apart. The least direct gap lies at the zone-boundary point k = (0.5, 0, 0.5). Here k is in the reciprocal axes of the conventional cell."]}, "run_times": {"relaxation_and_ground_state": ["The learned potential PET-MAD, first guess at the structure, which DFT may not use (58 atoms): 27 s on 4 vCPUs (Intel Xeon).", "r²SCAN+rVV10 single point, 3 runs (58 atoms): from 6 s (12 k-points) to 16 s (18 k-points, spin-polarised) on 16 vCPUs, summing to 38 s.", "r²SCAN+rVV10 relaxation, 3 runs (58 atoms): from 23 s (12 k-points, 9 steps) to 36 s (18 k-points, 11 steps) on 16 vCPUs (AMD EPYC), summing to 82 s.", "r²SCAN+rVV10 single point with band energies, 2 runs (58 atoms, 18 k-points): 16 s (bands at 38 k-points) and 21 s (bands at 54 k-points) on 16 vCPUs (AMD EPYC).", "r²SCAN+rVV10+SOC single point with band energies (58 atoms, 12 k-points, bands at 12 k-points): 16 s on 16 vCPUs (AMD EPYC).", "Together these used 48 vCPU-minutes."]}}